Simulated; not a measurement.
{"formula": "LiPrW2O8", "space_group": "P-1", "property": "relaxed structure and formation energy", "method": {"name": "r²SCAN", "program": "our DFT code", "known_error": "On compounds of trivalent lanthanides with 4f in the core in our tests, it missed measured volumes by 1.5% and five formation enthalpies by 0.1 eV per atom on average. Its competing phases and elements may have used any of our builds. Put on one zero, their energies agreed within 0.13 meV per atom in nine of ten, but about one magnetic run in fifty ended in another state."}, "notes": ["The values with spin–orbit coupling rest on a further run, with no atom moved. All the others leave it out. In our tests on six compounds, our DFT code and VASP differed by 0.01 eV per atom on average in the coupling's effect on the formation energy.", "The hull is built from a list of measured and predicted phases of these elements, in the same method. Most of those were relaxed by a learned potential and then loosely by DFT, which in a few left the potential's cell as it was.", "A label such as W1 counts that element's sites, in the structure's order.", "The formation energy is relative to bcc Li, double hcp Pr, bcc W and O₂ molecules.", "Pr is calculated as trivalent, with its 4f electrons held in the core, so their moment and levels are left out. Its PAW file is pslibrary's, regenerated with an added f projector that was set by agreement with VASP.", "Holding 4f in the core leaves false steps in formation energy from one lanthanide to the next. In our tests against measurement, and relative to La₂O₃, the sesquioxides in plain r²SCAN are bound too weakly by 0.4 eV for each Pr, 0.25 for Nd and 0.1 for Sm, and too strongly by up to 0.1 for Tb to Er and 0.2 for Tm. Gd's and Lu's, with 4f in the valence, are 0.15 and 0.2 too weak on that scale. The steps are smaller in alloys. The energy above the hull mostly cancels these steps. A frozen 4f shell overstates the lanthanides' contraction. In our r²SCAN tests against measured cells, insulators' volumes were typically 2% too large with Pr or Nd and 1 to 2% too small with Dy to Tm, against 0.5% too large with Y, La or Lu. Pr's filled 4f level can really lie above the anions' bands, and narrow the gap greatly. Pr₂O₃'s measured optical gap is 3.9 eV (quoted by Boust et al., arXiv:2110.00400), while in our test HSE06 gave 5.3 with Pr's 4f shell frozen.", "The gap in r²SCAN is usually too narrow, unless a real 4f level lies inside it.", "Its values with spin–orbit coupling are our DFT code's without it, plus the changes that VASP finds in r²SCAN, since our DFT code can't add it with our PAW files that hold 4f electrons in the core."], "values": {"formation_energy_eV_per_atom": -2.719, "energy_above_hull_meV_per_atom": 0, "band_gap_eV": 3.96, "gap_is_direct": false, "least_direct_gap_eV": 4.07, "density_g_per_cm3": 6.76, "volume_Å3_per_atom": 13.17, "magnetic_order_without_4f_moments": "none", "formation_energy_with_spin_orbit_eV_per_atom": -2.697, "band_gap_with_spin_orbit_eV": 3.91, "least_direct_gap_with_spin_orbit_eV": 4.01, "dimensions_of_bonding": 3, "is_polar": false, "nearest_neighbours_Å": {"W–O": 1.75, "Li–O": 1.93, "Pr–O": 2.44}, "neighbours": {"Li": "4 O (3 at 1.93 to 2.02 and 1 at 2.41 Å) [LiO₄, with angles of 74 to 129°]", "Pr": "8 O at 2.44 to 2.57 Å", "W1": "6 O (3 at 1.78 to 1.80 and 3 at 2.02 to 2.17 Å) [WO₆ octahedron, uneven bonds, angles 72 to 107°]", "W2": "6 O (5 at 1.75 to 2.01 and 1 at 2.33 Å) [WO₆ octahedron, uneven bonds, angles 75 to 106°]", "O1 and O4": "1 W at 1.78 to 1.79 Å, 1 Li at 1.94 to 2.02 Å and 1 Pr at 2.47 to 2.57 Å", "O2": "2 W at 1.96 and 2.02 Å (107° apart) and 1 Pr at 2.45 Å", "O3": "1 W at 1.82 Å and 2 Pr at 2.44 and 2.56 Å", "O5": "1 W at 1.75 Å and 1 Pr at 2.50 Å", "O6": "2 W at 1.86 and 2.17 Å (113° apart) and 1 Pr at 2.45 Å", "O7": "1 W at 1.80 Å, 1 Li at 2.41 Å and 1 Pr at 2.48 Å", "O8": "1 Li at 1.93 Å and 3 W (1 at 2.01, 1 at 2.14 and 1 at 2.33 Å)"}, "shortest_distances_of_other_pairs_Å": {"Li–W": 2.87, "W–W": 3.21, "Pr–W": 3.5, "Li–Pr": 3.65}, "lowest_mixture_of_other_formulas": [{"formula": "Pr2W3O12", "space_group": "C2/c", "share_of_atoms": 0.708, "formation_energy_eV_per_atom": -2.831, "structure_is_from": "the Materials Project"}, {"formula": "Li2WO4", "space_group": "R-3", "share_of_atoms": 0.292, "formation_energy_eV_per_atom": -2.422, "structure_is_from": "the Materials Project"}], "energy_above_that_mixture_meV_per_atom": -7}, "measured": ["Measured at an unlisted temperature: a = 7.089 Å, b = 7.320 Å, c = 7.467 Å, α = 114.23°, β = 115.37° and γ = 90.99° (Kristallografiya 24, 446, 1979; COD 1530178). The relaxed volume is 1.8% larger. In the measured cell, the relaxed fractional coordinates put every atom within 0.13 Å of its measured place.", "Measured: volume 12.93 Å³/atom (diffraction)."], "structure": {"cell": {"a": 7.102, "b": 7.376, "c": 7.535, "alpha": 114.26, "beta": 115.34, "gamma": 91.09}, "sites": [["Li", "2i", 0.2537, 0.1717, 0.0007], ["Pr", "2i", 0.1816, 0.7873, 0.4583], ["W", "2i", 0.2568, 0.7944, 0.0261], ["W", "2i", 0.3565, 0.401, 0.7154], ["O", "2i", 0.0409, 0.8047, 0.0912], ["O", "2i", 0.1397, 0.4935, 0.8057], ["O", "2i", 0.181, 0.1476, 0.5695], ["O", "2i", 0.1805, 0.8658, 0.8098], ["O", "2i", 0.2923, 0.4895, 0.5185], ["O", "2i", 0.3861, 0.6699, 0.2571], ["O", "2i", 0.4448, 0.0324, 0.2471], ["O", "2i", 0.4848, 0.3275, 0.0125]], "relaxed_in": "r²SCAN", "before_relaxation": {"source": "a measured one from the Crystallography Open Database", "space_group": "P-1", "cell": {"a": 7.089, "b": 7.32, "c": 7.467, "alpha": 114.23, "beta": 115.37, "gamma": 90.99}, "sites": [["Li", "2i", 0.245, 0.181, 0.012], ["Pr", "2i", 0.1811, 0.7839, 0.4553], ["W", "2i", 0.2581, 0.7958, 0.0264], ["W", "2i", 0.3545, 0.3959, 0.7125], ["O", "2i", 0.04, 0.804, 0.087], ["O", "2i", 0.139, 0.491, 0.804], ["O", "2i", 0.18, 0.143, 0.562], ["O", "2i", 0.182, 0.864, 0.806], ["O", "2i", 0.295, 0.487, 0.517], ["O", "2i", 0.384, 0.668, 0.257], ["O", "2i", 0.445, 0.034, 0.25], ["O", "2i", 0.485, 0.328, 0.013]]}}, "notes_on_the_results": {"notes": ["DFT reaches this structure both by itself and after a learned potential has taken the relaxation's first steps. No distortion of lower symmetry was looked for, except any that an order of spins or orbitals brings, so the crystal may be unstable against one.", "Through its 4 O, Li shares an edge with 1 W, and corners with 3 Pr and 4 W. Through its 8 O, Pr shares edges with 1 Pr and 2 W, and corners with 3 Li and 6 W. Through its 6 O, W1 shares edges with 1 Li, 1 Pr and 2 W, and corners with 2 Li and 3 Pr. Through its 6 O, W2 shares edges with 1 Pr and 3 W, and corners with 2 Li and 3 Pr.", "Learned potentials relaxed some other structures of this formula and put them higher, and DFT didn't calculate them, so one may still be lower. The nearest is in space group P2/c, and is estimated to lie about 15 meV per atom higher.", "The relaxed crystal is itself among the listed phases, one from the Materials Project, and the Materials Project or the COD lists a sample in its space group.", "No moments survive from a start with parallel spins.", "The band gap is indirect, from a point near k = (−0.45, 0.05, 0.33) to the zone-boundary point k = (0, 0.5, −0.5). The least direct gap lies at a point near k = (0.19, −0.23, 0.35). Here k is in the reciprocal axes of the conventional cell.", "In VASP's r²SCAN, the gap with spin–orbit coupling is 3.91 eV, against 3.96 eV without it."]}, "run_times": {"relaxation_and_ground_state": ["The learned potential PET-OMat, first guess at the structure, which DFT may not use (24 atoms): 13 s on 4 vCPUs (AMD EPYC).", "Our DFT code, r²SCAN single point, 3 runs (24 atoms): from 11 s (36 k-points, spin-polarised) to 20 s (144 k-points) on 16 vCPUs (AMD EPYC), summing to 44 s.", "Our DFT code, r²SCAN relaxation, 2 runs (24 atoms): 10 s (3×3×3 k-mesh, 6 steps) and 17 s (36 k-points, 9 steps) on 16 vCPUs (AMD EPYC).", "Our DFT code, r²SCAN single point with band energies, 3 runs (24 atoms, 36 k-points): from 9 s (bands at 30 k-points) to 20 s (bands at 125 k-points) on 16 vCPUs (AMD EPYC), summing to 39 s."]}}